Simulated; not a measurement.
{"formula": "MgCd2S3", "space_group": "Imm2", "property": "point defect", "of": {"defect": "S vacancy", "site": ["S", "4d", 0, 0.162, 0.2444]}, "method": {"name": "DD-RSH-CAM supercell at one k-point, with the atoms held where r²SCAN left them after a search in PBEsol, and corrected for its size", "program": "VASP 6.6.1, with our DFT code for the band gap and the permittivities, and pydefect 0.10.1 for the correction", "known_error": "Seven anion vacancies' levels were 0.2 eV from measured ones on average."}, "notes": ["The remaining notes are on the crystal's structure and ground state.", "The gap in r²SCAN is typically 20 to 30% too narrow, by our tests."], "caution": "Some of these results are doubtful; see the notes after them.", "values": {"host_band_gap_eV": 3.51, "stable_charges": [2, 0], "transition_levels": [{"charges": "+2/0", "above_valence_band_eV": 2.1, "below_conduction_band_eV": 1.41}]}, "structure": {"cell": {"a": 4.107, "b": 12.308, "c": 5.796}, "sites": [["Mg", "2a", 0, 0, 0], ["Cd", "4d", 0, 0.3347, 0.0031], ["S", "2b", 0, 0.5, 0.2676], ["S", "4d", 0, 0.162, 0.2444]], "relaxed_in": "r²SCAN", "starting_structure": "a calculated one from the Alexandria database"}, "ground_state": {"method": "r²SCAN", "program": "our DFT code", "energy_above_hull_meV_per_atom": 12, "magnetic_order": "none"}, "notes_on_the_results": {"notes": ["Charges from +2 to −2 were calculated, in a supercell of 48 atoms whose images lie 10.1 Å apart. There, at one mean-value k-point, away from Γ, VASP relaxed 14 defect structures with PBEsol, and then, with r²SCAN, the best at each charge that the defect held. A relaxation stops, often at its first step in the second functional, once it is predicted to gain under 4 meV more in the first or 8 meV in the second, and that gain is counted. One that runs out of steps may have up to 50 meV left. The size correction (after Kumagai and Oba) uses a static permittivity of 7.9 to 8.0 by axis. Of two sites it is on the one that is lowest at a charge of +2, by 0.19 eV in PBEsol. Its other charges were started only there, and on another site its levels may differ.", "VASP then ran DD-RSH-CAM on five of the defect's structures and on the perfect cell, with the atoms held. Those are the states that were stable in r²SCAN or might become so, and the hybrid hasn't tested any other charge. The valence-band top is the perfect cell's highest level, moved by r²SCAN's step from its k-point to the true top, and the gap of 3.5 eV is DD-RSH-CAM's by our DFT code. DD-RSH-CAM's share of exact exchange falls from 100% at short range to 21% at long range, which is the inverse of the crystal's electronic permittivity, and is half way between at 0.4 Å.", "As the Fermi level rises through the gap, the defect's charge goes from +2 to 0. (+2/0) lies 2.10 eV above the valence-band top and 1.41 eV below the conduction-band bottom. It takes more than one electron at once (negative U), and there the charge +1 lies 0.37 eV higher. No negative state was found to be stable in the gap (though the crossing (0/−1) lies only 0.23 eV inside the conduction band).", "Counting from the valence-band top, the study from r²SCAN's energies, in HSE06's gap of 2.8 eV, has (+2/0) at 1.46 eV. That puts (+2/0) 1.32 eV below HSE06's conduction-band bottom.", "At a charge of +2, its nearest Mg (at first 2.45 Å away) moves about 0.6 Å outwards, and its 3 nearest Cd (at first 2.54 Å away) move about 0.6 Å outwards. At a charge of 0, its nearest Mg (at first 2.45 Å away) moves about 0.35 Å outwards, and its 3 nearest Cd (at first 2.54 Å away) move about 0.55 Å inwards.", "Another form of this crystal is 5 meV per atom lower, so this one may be unstable to a distortion that this supercell can't hold."]}, "run_times": {"this_property": ["Our DFT code, r²SCAN DFPT permittivity and Born charges with their ground state (6 atoms, 120 k-points, further k-points of its own for the field's response): 19 s on 16 vCPUs (AMD EPYC).", "Our DFT code, RPA@r²SCAN dielectric matrix at one q-point with its ground state (6 atoms, 9 k-points, 1,315 empty bands, 150 eV screening cutoff): 40 s on 16 vCPUs (AMD EPYC).", "Our DFT code, DD-RSH-CAM single point (6 atoms, 72 k-points): 22 s on 16 vCPUs (AMD EPYC).", "Our DFT code, r²SCAN single point (6 atoms, 64 k-points): 7 s on 4 vCPUs (AMD EPYC).", "Our DFT code, HSE06 single point (6 atoms, 72 k-points): 27 s on 16 vCPUs (AMD EPYC).", "Our DFT code, r²SCAN single point with band energies (6 atoms, 135 k-points, bands at 4 k-points): 7 s on 4 vCPUs (AMD EPYC).", "Our DFT code, r²SCAN DFPT Γ-point phonons, permittivity and Born charges with their ground state (6 atoms, 120 k-points, further k-points of its own for the field's response): 30 s on 16 vCPUs (AMD EPYC).", "pydefect, finite-size charge corrections, 19 runs: 2 to 3 s each on 4 vCPUs, summing to 39 s.", "Its runs, timed or not, include those on the perfect crystal, and the semilocal search for the defect's structures."]}}